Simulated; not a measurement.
{"formula": "Na3NiH5", "space_group": "Cmcm", "property": "spin–orbit splittings at the band edges", "method": {"name": "r²SCAN with spin–orbit coupling", "program": "dft", "known_error": "In our tests on 11 semiconductors with no atom heavier than tellurium, r²SCAN's split-off energies were typically 5% under the measured ones (in Carrier and Wei, arXiv:cond-mat/0403409), while its gaps are usually too narrow, and its spin splittings have had only one test against measurement (Sakano et al., arXiv:1205.3005)."}, "notes": ["The bands, and so the gap, were made self-consistent with spin–orbit coupling, with no atom moved.", "The crystal has an inversion, which with time reversal keeps every level twofold, so no band's spins are split.", "Coordinates of k are in the reciprocal axes of the conventional cell."], "structure": {"cell": {"a": 7.536, "b": 6.89, "c": 7.402}, "sites": [["Na", "4c", 0, 0.1723, 0.25], ["Na", "8e", 0.2919, 0, 0], ["Ni", "4c", 0, 0.7472, 0.25], ["H", "4c", 0, 0.5069, 0.25], ["H", "8f", 0, 0.2048, 0.5494], ["H", "8g", 0.2002, 0.7722, 0.25]], "relaxed_in": "r²SCAN", "starting_structure": "a calculated one from the Open Quantum Materials Database"}, "values": {"r²SCAN_gap_without_the_coupling_eV": 0.58, "r²SCAN_gap_with_the_coupling_eV": 0.58, "valence_top_at": "near k = (0, 0.06, 0)", "conduction_bottom_at": "zone-boundary point k = (1, 0, 0)", "valence_spin_splitting_meV": 0, "valence_spin_splitting_coefficient_α_eV_Å": 0, "conduction_spin_splitting_meV": 0, "conduction_spin_splitting_coefficient_α_eV_Å": 0}, "ground_state": {"method": "r²SCAN", "program": "dft", "energy_above_hull_meV_per_atom": 9, "magnetic_order": "none"}, "notes_on_the_results": {"notes": ["Without the coupling, neither edge is a threefold level that lies clear of the other bands, so no split-off energy is given.", "The remaining notes are on the crystal's structure and ground state.", "At its size, the gap in r²SCAN is typically 20 to 40% too narrow, by our tests, and can be under half the real one."]}, "run_times": {"this_property": ["r²SCAN+SOC single point with band energies (18 atoms, 72 k-points, with a search for the band edges over many further k-points): 11 s on 16 vCPUs (AMD EPYC)."]}}